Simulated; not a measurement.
{"material": "amorphous Hf₇₀La₂₃Si₇ oxynitride with 43% N", "nominal_atomic_percent": {"Hf": 27.44, "La": 9.01, "N": 26.15, "O": 34.66, "Si": 2.74}, "how_its_cells_were_made": "The learned potential PET-MAD-S 1.6 cooled 6 melts of about 100 atoms (starting temperature 4300 to 4500 K) at 95 to 99 K/ps, with its pressure corrected to DFT's, to 45% of their starting temperature, and then to 300 K in a few ps. VASP, in r²SCAN+rVV10 without spin, then relaxed each glass's atoms and volume at 0 K. Springs kept the hot anions from pairing. So fast a quench leaves more disorder than a real glass has, and the composition may really crystallise or unmix.", "cell": "Number 2 of 6. One cell's values scatter about the glass's.", "atoms_in_the_cell": {"Hf": 27, "La": 9, "N": 25, "O": 34, "Si": 2}, "structure": {"method": "A learned potential's quench, last relaxed in r²SCAN+rVV10 by our DFT code.", "cubic_cell_side_angstrom": 11.114, "positions_angstrom": {"Hf": [[11.04, 8.04, 2.26], [7.32, 7.13, 7.32], [8.87, 1.04, 8.14], [4.84, 5.65, 9.29], [0.05, 6.85, 5.48], [1.67, 10.35, 4.73], [0.62, 9.69, 7.94], [9.18, 4.15, 6.08], [8.02, 6.87, 3.88], [10.88, 1.59, 5.35], [5.99, 3.45, 7.27], [4.99, 8.84, 9.83], [2.17, 6.91, 10.34], [8.26, 0.49, 3.14], [3.12, 8.56, 2.32], [8.43, 6.22, 0.39], [6.03, 3.47, 4.18], [0.5, 0.91, 9.8], [3.14, 11.04, 10.79], [6.21, 10.52, 7.49], [0.3, 0.12, 2.03], [5.9, 1.48, 9.79], [10.41, 6.59, 8.81], [9.21, 9.28, 5.56], [10.84, 3.69, 8.72], [5.27, 1.6, 1.76], [4.88, 10.7, 4.1]], "La": [[5.25, 5.67, 1.7], [10.7, 4.61, 2.68], [8.56, 2.79, 0.38], [2.98, 1.31, 7.4], [2.33, 4.78, 7.11], [8.64, 9.74, 10.67], [2.68, 2.59, 3.76], [2.48, 3.55, 11.01], [4.61, 7.38, 5.16]], "N": [[4.34, 3.84, 8.47], [1.96, 10.76, 9.04], [9.68, 8.16, 3.95], [10.82, 5.24, 7.09], [1.41, 2.52, 8.96], [3.73, 7.45, 9.07], [10.21, 10.69, 8.77], [1.41, 0.8, 0.48], [7.36, 7.93, 5.48], [0.98, 0.97, 3.77], [9.36, 4.8, 9.88], [5.28, 9.06, 2.84], [7.37, 7.3, 1.9], [6.31, 1.19, 3.61], [7.28, 2.92, 9.03], [4.85, 3.43, 2.45], [9.52, 0.03, 4.63], [6.8, 1.37, 0.49], [9.93, 2.49, 7.1], [4.71, 10.77, 9.23], [1.0, 5.35, 9.56], [7.82, 5.08, 7.52], [1.27, 9.54, 2.84], [6.72, 5.54, 10.2], [3.68, 5.56, 11.0]], "O": [[1.61, 2.88, 5.84], [3.71, 6.79, 3.01], [9.41, 5.63, 4.69], [6.53, 8.69, 8.44], [10.24, 6.51, 1.19], [3.33, 0.53, 5.12], [9.55, 7.73, 7.16], [10.33, 9.65, 1.13], [4.63, 3.51, 5.53], [8.07, 10.74, 6.81], [0.69, 8.01, 9.09], [7.37, 3.19, 5.66], [1.7, 7.57, 1.1], [0.97, 0.17, 6.5], [3.63, 9.23, 0.33], [1.47, 3.6, 1.99], [5.65, 1.43, 7.42], [9.62, 1.26, 1.87], [3.83, 0.35, 2.37], [5.47, 6.29, 7.16], [6.37, 8.98, 0.21], [8.35, 4.64, 1.72], [9.98, 3.1, 4.41], [5.31, 9.85, 5.9], [0.34, 8.94, 5.91], [7.39, 0.16, 9.24], [7.76, 9.99, 2.14], [8.96, 7.56, 9.96], [6.37, 5.47, 4.0], [9.9, 2.03, 9.77], [2.03, 6.62, 5.92], [4.16, 1.71, 10.97], [0.6, 6.48, 3.59], [3.28, 9.16, 4.38]], "Si": [[7.79, 4.59, 9.16], [6.61, 8.83, 1.85]]}}, "density": {"method": "The volume that VASP's r²SCAN+rVV10 gave after the learned potential's quench.", "known_error": "It was 4% from the measured density (root mean square) in 45 oxide glasses and dense films.", "g_per_cm3": 8.49}, "thermal_conductivity": {"method": "Calculated by the harmonic theory of Allen and Feldman, in r²SCAN+rVV10 without spin, by our plane-wave PAW DFT code. That relaxed the cell's atoms again at its volume, to 0.003 eV/Å, and found its force constants by perturbation theory, at 500 eV and Γ. They were interpolated to 4×4×4 wavevectors, with the long-ranged forces of the Born charges. A mode's diffusivity sums its couplings to the others by the heat flux, and we gave that sum's delta function a Gaussian's standard deviation of 1.1 meV, which is four spacings of the lower half of the modes. The modes have Bose–Einstein statistics, and the structure is frozen at every temperature. Anharmonicity, the long free paths of sound waves, any electrons' heat and a film's interfaces are left out.", "known_error": "It usually reads low, and it failed its check on films. For about 55 bulk oxide glasses at room temperature, it gave a median 0.8 of the measured value, and 0.65 to 1.1 for eight in ten. About a quarter of those were measured as diffusivities, which we multiplied by our own heat capacities. For 19 oxide and nitride films the median was 0.8 too, but that range was 0.5 to 1.6, and it predicted the changes between one laboratory's films no better than assuming none. In–Zn and In–Ga–Zn oxides read 0.45 to 0.75, and no oxide of Hf or Zr could be checked. Other temperatures are nearly unchecked, and the cold values can be much lower still, as Si₃N₄'s was at 100 K.", "at_300_k_w_per_m_k": 0.708, "along_x_y_and_z_at_300_k_w_per_m_k": [0.716, 0.706, 0.703], "by_temperature_w_per_m_k": {"100 K": 0.375, "150 K": 0.497, "200 K": 0.59, "250 K": 0.659, "300 K": 0.708, "400 K": 0.77, "500 K": 0.805, "600 K": 0.825}}, "dielectric_response": {"method": "Perturbation theory in r²SCAN+rVV10 by our DFT code, on a shifted 2×2×2 mesh, with the ions' part from the harmonic modes at Γ. One soft mode can dominate that part in a cell.", "known_error": "These weren't themselves checked against measurements. In 356 oxide cells both constants were a median 2% above those of a method in VASP, whose static constant erred by about 25% against measured oxides. That one was 1.6 to 1.8 times too high for five of nine films with much La or Zr, and only 0.4 to 0.6 of the four highest measured constants, those of Nb₂O₅, SrTa₂O₆, LaLuO₃ and a bismuth borate.", "electronic_dielectric_constant": 5.36, "static_dielectric_constant": 22.9, "mean_born_charges_e": {"Hf": 4.68, "La": 4.22, "N": -3.18, "O": -2.69, "Si": 3.26}}, "run_times": ["r²SCAN+rVV10 relaxation, perturbation theory with a field and Allen–Feldman sums in our DFT code (97 atoms): 836 s on 16 vCPUs (AMD EPYC)."]}